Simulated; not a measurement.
{"film": "amorphous In–Ga–Zn oxide (In:Ga:Zn = 4:2:3)", "defect": "one added H", "method": "Plane-wave PAW DFT in VASP 6.6.1, with the potentials In_d, Ga_d_GW, Zn, O and H, at 450 eV, in a periodic amorphous cell of about 72 metal atoms, made self-consistent at the one k-point (¼, ¼, ¼). Each run begins with a rough one in PBEsol, which in a charged cell gives a BRMIX warning, as it starts from neutral atoms. Every run is a single point at a structure that r²SCAN relaxed in our DFT code, in a cell that a learned potential had quenched. A defect's structure is a minimum from a search about one site. It needn't be the lowest there, nor its charge the stable one. The cell has one defect for about 100 O, and a uniform background cancels any charge. Its O are matched to the perfect film's by the least movement, which also names any vacant site, and a distance from the defect is from the nearest of that site and its H. r²SCAN and LAK are meta-GGAs, and HSE06 is a screened hybrid. A shift is a core electron's binding energy, as XPS sees it, less its element's mean in the perfect cell. An initial-state shift has no hole, and is that of the depth of r²SCAN's 1s level, for the metals too. A shift with the hole comes from the cost in total energy of taking an electron from one atom's O 1s, In 3d, Ga 2p or Zn 2p shell and out of the cell, while the valence electrons relax, without spin, and the atoms and the other core electrons are held. That cost less the 1s level's depth is set against its mean over eight O, or two atoms of that metal, drawn at random from the perfect cell, and the difference is added to the initial-state shift. A defect's cell is aligned with the perfect one on the levels of the half of the atoms that lie furthest from the defect. The atoms described are any hydroxyl's O, the nearest metal to any H on metal and, where electrons are trapped, the nearby metal or pair of metals whose spheres gain most s electrons in r²SCAN. Beside an H, those must also match the metals that hold the electrons in our DFT code. If that leaves no O or no metal, the most changed one is added, which is that within 4 Å whose 1s level the defect moves most, up or down. In, Ga and Zn count as bonded to O within 2.65, 2.35 and 2.5 Å, and to H within 2.45, 2.2 and 2.25, and H to O within 1.3.", "film's_making": "The film is modelled by 6 cubic, periodic and stoichiometric cells of 168 atoms, with no surface and no hydrogen of their own. A learned potential cooled each from a melt, at 10 K/ps from 1,900 to 700 K, at no pressure. 2 more of this film's cells were dropped for beginning to crystallise. r²SCAN relaxed the cells to zero pressure, though a cube keeps a shear stress of about 1 GPa, and aged them: it put a vacancy (neutral, and +2) or a proton at each O, or a hydride beside each metal atom, relaxed, undid that and relaxed again, and kept any form that was over 0.04 eV lower with no O–O or metal–metal bond. A wider search can still find lower ones. A sputtered or ALD film isn't made so, and its structure may differ.", "known_errors": "An initial-state shift can have the wrong sign beside a defect: in our first 450 or so defects, r²SCAN's hole added 0.4 to 1.0 eV at a hydroxyl, and took 0.3 to 1.0 eV from a metal with trapped electrons, 0.2 ± 0.1 from a hydride's metal and 0.1 ± 0.2 from an O beside a vacancy. Beside a charged defect that was alone, with no free carriers, the shifts would be roughly 0.2 eV higher for each positive charge and lower for each negative one, which can be 100% of them, and that isn't added. The few drawn atoms leave the zero of the shifts with a hole unsure by about 0.04 eV, or 8% of a shift of 0.5 eV. In five defects' cells, a cutoff of 600 eV or four k-points moved r²SCAN's shifts by at most 0.01 eV, or 2% of their mean size. Between gases, such shifts were within about 5% of those of PySCF with all electrons, though each metal had only two or three gases. No larger cell was tried, and no second code has repeated a film.", "lab_check": "Against hydroxyls' measured O 1s shifts in eight crystalline hydroxides and oxyhydroxides, r²SCAN's were 14% (0.16 eV) off on average, mostly too small, which passes our bar of 25%. LAK's and HSE06's were 12% off. In amorphous InGaZnO₄, ZnGa₂O₄ and ZnAl₂O₄, seven separations of O 1s from a metal's line, less the same in that metal's own oxide, were 92% (0.23 eV) off in r²SCAN, which misses that bar, though the sources themselves scatter by 0.1 to 0.3 eV. The shifts of metal–metal bonds in GaSe and InSe had the right sign and were 33% too small, but are too few for a test. No shift at a vacancy or a hydride was checked.", "series": "XPS shifts: added H atoms in amorphous In–Ga–Zn oxide (In:Ga:Zn = 4:2:3)", "cell": {"name": "cell 5, site 151", "atoms_with_no_defect": "In32 Ga16 Zn24 O96", "side_Å": 12.91, "film's_density_g/cm³": 6.04}, "charge": "−1", "hydrogen_is": "H on metal", "atoms_within_4_Å_of_the_defect_or_described_below,_by_their_numbers_in_this_cell,_xyz_in_Å": "H 168: 0.00 0.00 0.00; In 30: 1.01 -1.58 0.04; In 22: -1.22 1.50 -0.03; O 104: 0.78 -0.62 -2.13; O 135: 0.34 -1.20 2.19; O 102: -2.37 0.07 1.15; O 113: -0.28 2.01 1.71; Ga 43: 2.00 0.81 -1.85; Ga 33: -1.03 -0.62 -2.59; O 75: -2.02 -1.54 -1.32; O 109: 2.45 1.52 -0.25; O 146: -1.53 1.14 -2.22; In 20: 0.97 0.68 2.97; Zn 60: 1.38 2.81 0.77; O 151: 2.90 -1.22 0.69; In 9: -1.64 -1.75 2.16; O 79: 0.13 3.11 -0.88; O 85: -0.29 -3.29 0.22; Ga 40: -1.39 -3.30 -1.33; In 0: -3.71 -0.97 -0.14; Zn 48: 3.69 0.56 0.90; O 159: 2.26 -2.81 -1.51; O 133: -3.06 2.48 -0.44", "about_this_form": ["This form came from a search for H on metal, which usually isn't the lowest at this charge: in r²SCAN a hydroxyl beside a metal–metal bond is often lower."], "atoms": [{"line": "O 1s of atom 104", "is": "the most changed O within 4 Å", "neighbours_(and_how_many_O_each_metal_has)": "Ga at 1.87 Å (4 O), Ga at 1.90 Å (4 O), Zn at 2.10 Å (4 O), In at 2.38 Å (5 O)", "from_the_defect_Å": 2.35, "in_the_perfect_film": "Ga at 1.92 Å (4 O), Ga at 1.94 Å (4 O), In at 2.17 Å (5 O)", "moved_from_there_Å": 0.95, "initial-state_shift_in_r²SCAN_eV": 0.17, "of_which_the_change_from_the_perfect_film_eV": -0.52, "shift_with_the_hole_eV": {"r²SCAN": 0.21, "LAK": 0.21, "HSE06": 0.21}}, {"line": "In 3d of atom 30", "is": "the nearest metal to an H on metal", "neighbours": "O at 2.03, 2.16, 2.28, 2.34 and 2.38 Å; H at 1.87 Å; nearest metal In at 3.17 Å", "from_the_defect_Å": 1.87, "in_the_perfect_film": "O at 2.02, 2.14, 2.17, 2.18 and 2.23 Å; nearest metal In at 3.10 Å", "moved_from_there_Å": 0.26, "initial-state_shift_in_r²SCAN_eV": 0.28, "of_which_the_change_from_the_perfect_film_eV": 0.0, "shift_with_the_hole_eV": {"r²SCAN": 0.06, "LAK": 0.08, "HSE06": 0.06}}], "other_atoms_within_4_Å": {"columns": "the atom (and its neighbours), its distance from the defect in Å, its initial-state shift in r²SCAN, and the change in that from the perfect film, in eV", "rows": ["In 22 (5 O and 1 H, was 5 O) 1.93 -0.26 -0.18", "O 135 (In4) 2.52 0.20 -0.24", "O 102 (In3Zn) 2.63 -0.30 -0.10", "O 113 (In2Zn2) 2.66 -0.78 -0.25", "Ga 43 (4 O) 2.84 0.01 -0.02", "Ga 33 (4 O) 2.86 -0.23 -0.31", "O 75 (InGa2) 2.86 0.04 0.04", "O 109 (GaZn2) 2.89 -0.59 -0.08", "O 146 (In3Ga) 2.92 0.33 0.06", "In 20 (5 O) 3.20 -0.21 -0.12", "Zn 60 (5 O) 3.22 -0.90 -0.04", "O 151 (In2Zn) 3.22 -0.78 -0.12", "In 9 (5 O) 3.22 -0.27 -0.08", "O 79 (In3Zn) 3.24 -0.65 -0.10", "O 85 (InGa2) 3.31 0.67 -0.14", "Ga 40 (4 O) 3.82 0.09 -0.03", "In 0 (6 O) 3.83 -0.25 0.08", "Zn 48 (4 O) 3.84 -0.38 0.01", "O 159 (In2Zn2) 3.91 -0.21 -0.37", "O 133 (In2Ga) 3.96 -0.03 0.06"]}, "initial-state_shifts_in_r²SCAN_of_the_cell's_96_O": {"mean_change_from_the_perfect_film_of_the_12_within_4_Å_eV": -0.15, "greatest_eV": {"here": 1.46, "at_the_same_sites_in_the_perfect_film": 1.41}, "number_over_+0.8_eV": {"here": 2, "at_the_same_sites_in_the_perfect_film": 3}}, "rough_addition_to_the_shifts_beside_the_defect_if_it_were_alone,_with_no_background_or_free_carriers,_as_a_point_charge_in_the_film's_calculated_static_permittivity_eV": -0.2, "mean_seconds_for_one_hole_on_16_vCPUs,_with_the_last_two_starting_from_r²SCAN's_orbitals": {"the start in PBEsol": 221, "r²SCAN": 382, "LAK": 526, "HSE06": 2680}, "run_times": ["r²SCAN ground state, with core levels and field gradients, in VASP, 2 runs (168 to 169 atoms): 612 to 657 s each on 16 vCPUs (AMD EPYC).", "single points with a core hole in r²SCAN, then LAK, then HSE06, in VASP, 2 runs (169 atoms): 3,702 to 3,922 s each on 16 vCPUs (AMD EPYC).", "LAK ground state, with core levels and field gradients, in VASP (169 atoms): 926 s on 16 vCPUs (AMD EPYC).", "HSE06 ground state, with core levels and field gradients, in VASP (169 atoms): 4,051 s on 16 vCPUs (AMD EPYC)."]}